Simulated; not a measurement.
{"formula": "Rh3Si4", "space_group": "Pnma", "property": "surface energy and work function", "of": {"face": "(0 0 1)", "termination": "Si, with Rh (out of RhSi) at 0.63 Å, half a plane of Rh at 1.27 Å, Si at 1.41 Å, Si at 1.71 Å, Si (out of RhSi) at 1.95 Å, Rh at 2.40 Å and Si at 2.91 Å beneath it as cut"}, "method": {"name": "r²SCAN on a slab", "program": "dft", "known_error": "In our r²SCAN tests, work functions were 0.2 eV too low on average and up to 0.7 (37 faces of 16 crystals), and five elements' mean surface energies within 21% of measurement; compounds' are untested."}, "notes": ["The surface stress is rough: in our test on one face of a metal, it went from 0.8 to 1.9 N/m with the mesh and the thickness.", "The cut isn't flat, but goes round some atoms.", "The slab is bare and stoichiometric. A learned potential (PET-OMat) chose its cut and starting positions, from which r²SCAN relaxed it. A reconstruction may have been missed, and no other thickness was tried."], "structure": {"cell": {"a": 18.81, "b": 3.622, "c": 5.828}, "sites": [["Rh", "4c", 0.0322, 0.25, 0.1884], ["Rh", "4c", 0.1763, 0.25, 0.0051], ["Rh", "4c", 0.3256, 0.25, 0.1147], ["Si", "4c", 0.1431, 0.25, 0.3881], ["Si", "4c", 0.2683, 0.25, 0.7231], ["Si", "4c", 0.4098, 0.25, 0.4296], ["Si", "4c", 0.4507, 0.25, 0.9806]], "relaxed_in": "r²SCAN", "starting_structure": "a calculated one from the Materials Project", "slab": {"atoms": 56, "thickness_A": 11.7, "surface_cell": {"a": 3.62, "b": 18.81, "gamma": 90.0}}}, "values": {"surface_energy_J_per_m2": 1.93, "work_function_eV": 4.57, "tensile_surface_stress_averaged_over_directions_N_per_m": 0.2, "outer_atoms_move_out_from_slab_middle_A": {"Si": -0.41}}, "ground_state": {"method": "r²SCAN", "program": "dft", "energy_above_hull_meV_per_atom": 0, "magnetic_order": "none"}, "notes_on_the_results": {"notes": ["The cut breaks 20.5 Rh–Si (2.32 to 2.60 Å), 11.7 Rh–Rh (2.91 to 3.09 Å) and 8.8 Si–Si (2.60 to 2.64 Å) bonds per nm², for the two new faces together.", "Another cut of this face gives 1.83 J/m²."]}, "run_times": {"this_property": ["The learned potential PET-OMat, first guess at the structure, which DFT may not use (28 atoms): 14 s on 4 vCPUs (AMD EPYC).", "The learned potential PET-OMat, screening and relaxations of candidate slabs, 4 runs: from 85 s (at most 112 atoms, 1 face) to 3.7 min (at most 112 atoms, 12 faces) on 16 vCPUs, summing to 10 min.", "r²SCAN relaxation in a fixed cell (112 atoms, 12 k-points, cell with vacuum, 5 steps): 7 s on one H100 GPU.", "r²SCAN single point (112 atoms, 24 k-points, cell with vacuum): 6 s on one H100 GPU.", "r²SCAN single point (28 atoms, 528 k-points): 6.5 min on 4 vCPUs (Intel Xeon Platinum 8175M).", "r²SCAN relaxation in a fixed cell, 3 runs (cell with vacuum): from 43 s (28 atoms, 70 k-points, 6 steps) to 69 s (56 atoms, 20 k-points, 6 steps) on 16 vCPUs (AMD EPYC), summing to 2.9 min.", "r²SCAN single point, 5 runs: from 35 s (28 atoms, 540 k-points) to 64 s (56 atoms, 45 k-points, cell with vacuum) on 16 vCPUs (AMD EPYC), summing to 3.8 min.", "Together these used 5.0 vCPU-hours and 13 s of an H100.", "These runs were for 4 cuts of its faces together."]}}